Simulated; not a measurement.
{"formula": "AgOs2O2Br6", "space_group": "Cm", "property": "one free layer's structure and bands, and the energy to peel it off the crystal", "method": {"name": "r²SCAN+rVV10", "program": "dft", "known_error": "In our tests its exfoliation energies lay within the wide scatter of measurements for three crystals and 35% under the one measurement for a fourth, and of gapless layers only graphene has been compared, whose work function it put 0.3 eV too low."}, "notes": ["The layer's values leave out spin–orbit coupling.", "The shortest contact between the crystal's layers is Br–Br.", "The layer was relaxed with about 14 Å of vacuum between its images, keeping its symmetry, and wasn't tested for distortions or unstable vibrations. Its cell is converged to about 0.3% by its stress, with any steps made between relaxations in fixed cells.", "The space group and the ground state are the bulk crystal's, as are the sizes of the errors in the later notes, though their warnings about the method hold for the layer too."], "values": {"exfoliation_energy_meV_per_Å2": 17.7, "exfoliation_energy_meV_per_atom": 65, "layer_band_gap_eV": 0.0, "layer_states_at_fermi_level_per_eV_per_atom": 0.6, "layer_work_function_eV": 6.09, "layer_magnetic_order": "none", "layer_thickness_between_outermost_nuclei_Å": 3.53, "layer_strain_when_freed_percent": {"least": -0.6, "greatest": 0.0}, "layer_spacing_in_the_crystal_Å": 6.2, "shortest_contact_between_layers_Å": 3.42}, "structure": {"free_layer": {"layer_group_in_its_standard_setting": "cm2m", "cell": {"a": 3.668, "b": 11.093, "gamma": 99.52}, "columns": ["element", "x", "y", "height_Å"], "atoms": [["Ag", 0.0012, 0.0024, 0.0], ["Os", 0.1787, 0.3573, 0.0], ["Os", 0.3499, 0.6998, 0.0], ["O", 0.6798, 0.3595, 0.0], ["O", 0.849, 0.698, 0.0], ["Br", 0.0989, 0.1978, -1.763], ["Br", 0.4321, 0.8642, -1.733], ["Br", 0.2645, 0.5289, -1.726], ["Br", 0.2645, 0.5289, 1.726], ["Br", 0.4321, 0.8642, 1.733], ["Br", 0.0989, 0.1978, 1.763]], "relaxed_in": "r²SCAN+rVV10"}, "bulk_crystal": {"cell": {"a": 12.853, "b": 3.669, "c": 11.193, "beta": 108.37}, "sites": [["Ag", "2a", 0, 0, 0], ["Os", "2a", 0.1769, 0, 0.3558], ["Os", "2a", 0.351, 0, 0.6959], ["O", "2a", 0.6783, 0, 0.358], ["O", "2a", 0.8498, 0, 0.6943], ["Br", "2a", 0.1473, 0, 0.5708], ["Br", "2a", 0.2128, 0, 0.1501], ["Br", "2a", 0.3193, 0, 0.9056], ["Br", "2a", 0.3811, 0, 0.4822], ["Br", "2a", 0.5514, 0, 0.8142], ["Br", "2a", 0.9771, 0, 0.2427]], "relaxed_in": "r²SCAN+rVV10", "starting_structure": "a guess, made by putting other elements into another crystal's structure, and relaxing or resizing it with learned potentials"}}, "ground_state": {"method": "r²SCAN+rVV10", "program": "dft", "energy_above_hull_meV_per_atom": 0, "magnetic_order": "none"}, "run_times": {"this_property": ["r²SCAN+rVV10 single point, 10 runs (11 atoms): from 16 s (75 k-points, cell with vacuum) to 54 s (825 k-points) on 16 vCPUs (AMD EPYC), summing to 6.8 min.", "r²SCAN+rVV10 single point (11 atoms, 75 k-points, cell with vacuum): 55 s on 4 vCPUs (AMD EPYC).", "r²SCAN+rVV10 relaxation in a fixed cell, 4 runs (11 atoms, 75 k-points, cell with vacuum): from 22 s to 26 s (both of those: 4 steps) on 16 vCPUs, summing to 98 s.", "r²SCAN+rVV10 single point with band energies (11 atoms, 75 k-points, bands at 80 k-points, cell with vacuum): 35 s on 16 vCPUs (AMD EPYC).", "Together these used 2.5 vCPU-hours."]}}